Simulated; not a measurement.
{"formula": "La2Mg6In3", "space_group": "P-62m", "property": "optical response and colour of a metal", "method": {"name": "r²SCAN", "program": "dft", "known_error": "In our tests on 21 metals, its reflectance near 633 nm missed the measured one by 4 percentage points in the median, but by 19 to 28 in copper, TiN and AuAl₂, and in an earlier test by 38 in VN."}, "notes": ["The spectrum is that of independent particles, without local fields or spin–orbit coupling. The free electrons' damping isn't calculated, but taken as 0.1 eV. The transitions between bands are smeared by 0.1 eV, and their lifetimes, which would smooth peaks and dips, are left out.", "A reflectance is a flat surface's at normal incidence, and the colour is that of its mirror reflection in daylight. They and ε are means over polarisations. The film is free-standing and has that mean ε, and the sunlight is AM1.5G. The sphere is far smaller than the wavelength, and a value for a range is a mean over photon energy. The dip is the lowest clear local minimum from 390 to 750 nm, and its place is only rough.", "r²SCAN misplaces the f levels of La, so the transitions from or to them are unreliable.", "The lowest plasmon is taken as the first energy at which ε₁ rises through zero with an ε₂ under 2, or under 5 if that zero is sharp. The strongest peak of energy loss can lie far higher. Over 8 eV ε₁ often grazes zero, so the plasmon can be many eV wide, and another zero could have counted. Its energy hasn't been tested against measurement."], "structure": {"cell": {"a": 8.541, "c": 4.692}, "sites": [["La", "2c", "1/3", "2/3", 0], ["Mg", "3f", 0.2039, 0, 0], ["Mg", "3g", 0.7244, 0, 0.5], ["In", "3g", 0.3926, 0, 0.5]], "relaxed_in": "r²SCAN", "starting_structure": "a calculated one from the Alexandria database"}, "values": {"unscreened_plasma_energy_of_free_electrons_eV": 2.93, "least_unscreened_plasma_energy_over_polarisations_eV": 2.76, "polarisation_of_plasmon_and_onset": "along c", "lowest_plasmon_eV": 11.25, "interband_onset_eV": null, "reflectance_percent": {"450 nm": 56, "550 nm": 57, "633 nm": 60, "650 nm": 60}, "permittivity_at_633_nm": {"ε1": -5.8, "ε2": 19}, "dip_in_reflectance": {"wavelength_nm": 430, "reflectance_percent": 54}, "interband_ε2": {"0.5 eV": 73, "0.75 eV": 41, "1 eV": 36, "1.25 eV": 26, "1.5 eV": 28, "2 eV": 19, "3 eV": 13, "5 eV": 4.2}, "plasmonic_quality_−ε1/ε2_at_633_nm": 0.3, "colour_CIELAB": {"L*": 80, "a*": 1, "b*": 1, "C*": 2}, "sunlight_absorbed_by_an_opaque_piece_percent": 39, "daylight_through_a_10_nm_film_percent": 25, "width_of_hyperbolic_range_eV": 0.0, "absorption_of_a_small_sphere_in_water_um2_per_um3": {"400 to 700 nm": 17, "700 to 1350 nm": 5.1}, "mean_interband_ε2_from_800_to_2500_nm": 37}, "ground_state": {"method": "r²SCAN", "program": "dft", "energy_above_hull_meV_per_atom": 72, "magnetic_order": "none"}, "notes_on_the_results": {"notes": ["The free electrons' plasma energy is 2.93 eV (2.8 across c and 3.2 along c). The plasmon is given for light polarised along c, where the crystal conducts best. That polarisation's ε₁ first rises through zero at 0.86 eV, but with an ε₂ of 34 that is too damped to count as a plasmon. The lowest zero that is sharp, or has little loss, is the plasmon at 11.25 eV.", "For light polarised along c, the ε₂ of the transitions between bands is already over 1 at 0.3 eV, the lowest energy that is looked at, so no onset is given. A clear window, in which it stays under 1 just above the plasmon, is looked for only where the plasmon lies under 5 eV.", "At 633 nm, depending on the polarisation, it reflects 59% across c and 61% along c, a contrast of 3 points by the unrounded values.", "The absorption of a small sphere of it in water has no strong, clear peak between 0.5 and 5 eV, but rises to 113 μm² per μm³ by 5 eV. The sphere's plasmon needs ε₁ near −3.5 and a small ε₂.", "From 1.33 eV to 1.69 eV, ε₁ is negative for one polarisation and positive for another, and that is the widest of several such stretches. But to count as hyperbolic it has to be larger in size than ε₂ in both, and no such range is 0.05 eV wide. Within that stretch it comes nearest at 1.54 eV, where ε is −5.4 + 30i across c and 4.3 + 25i along c."]}, "run_times": {"this_property": ["r²SCAN single point with independent-particle optics (11 atoms, 225 k-points, 168 bands, k·p interpolation between the k-points): 2.0 min on 4 vCPUs (Intel Xeon)."]}}